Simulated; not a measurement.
{"formula": "Cs4Tl2O", "space_group": "R-3m", "property": "magnetic moments under pressure", "method": {"name": "r²SCAN, from cells of slightly less and more volume with the shape and atoms relaxed, at 0 K", "program": "dft", "known_error": "In our tests of r²SCAN on three strongly magnetic metals, the net moment's fall with pressure was within 12% of the measured one in two of them, but three times too small in YFe₂, and in 29 crystals whose d ln m/d ln V was 1 or more, another meta-GGA found no magnetic order in half, and typically differed by a factor of two in the rest."}, "notes": ["The remaining notes are on the crystal's structure and ground state.", "The ground state's two gaps alone don't show whether spin–orbit coupling has inverted the bands."], "caution": "Some of these results are doubtful; see the notes after them.", "values": {"log_moment_slope_with_log_volume": null, "hydrostatic_bulk_modulus_GPa": 10.1}, "structure": {"cell": {"a": 12.147, "c": 20.466}, "sites": [["Cs", "18h", 0.1024, 0.8976, 0.9141], ["Cs", "18h", 0.1102, 0.8898, 0.2576], ["Tl", "18h", 0.0885, 0.9115, 0.564], ["O", "3a", 0, 0, 0], ["O", "6c", 0, 0, 0.1788]], "relaxed_in": "r²SCAN", "starting_structure": "a calculated one from the Materials Project"}, "ground_state": {"method": "r²SCAN", "program": "dft", "energy_above_hull_meV_per_atom": 2, "magnetic_order": "ferromagnetic", "kind_of_order_is_decided_in_this_method": false}, "notes_on_the_results": {"notes": ["With 2% less and more volume (steps of 0.02 in ln V), and the shape and atoms relaxed, in the same magnetic order, the pressure changes by +0.21 and −0.19 GPa, which is a bulk modulus of 10.1 GPa. Each 1% of volume changes a by 0.40% and c by 0.21%.", "Its elastic constants didn't settle whether the structure is mechanically stable, and these results are for it with its symmetry kept.", "Spin–orbit coupling may invert the bands, and these values, which leave it out, could then be far off.", "The remaining notes are on the crystal's structure and ground state.", "The magnetic order is undecided, since a rougher run with opposed spins, which are slight within the atomic spheres, ended near or below parallel spins and wasn't followed up. DFT often gives a metal weak moments that the real one lacks, so this one's may not be real.", "The moments vanish in a run with spin–orbit coupling, so the magnetic order that is given may exist only without it.", "The run with spin–orbit coupling was repeated from larger moments and by direct minimisation, which found no state that keeps the moments. No other order of spins was started. The first runs, with the coupling and without it, were on the DFT code, and the repeats on 0.2.0."]}, "run_times": {"this_property": ["r²SCAN relaxation in a fixed cell, 5 runs (21 atoms, 5×5×5 k-mesh, spin-polarised): from 41 s (1 step) to 81 s (4 steps) on 16 vCPUs (AMD EPYC), summing to 5.0 min."]}}